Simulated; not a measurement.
{"formula": "Ca6Pd5Sn", "space_group": "Immm", "property": "optical response and colour of a metal", "method": {"name": "r²SCAN", "program": "dft", "known_error": "In our tests on 21 metals, its reflectance near 633 nm missed the measured one by 4 percentage points in the median, but by 19 to 28 in copper, TiN and AuAl₂, and in an earlier test by 38 in VN."}, "notes": ["The spectrum is that of independent particles, without local fields or spin–orbit coupling. The free electrons' damping isn't calculated, but taken as 0.1 eV. The transitions between bands are smeared by 0.1 eV, and their lifetimes, which would smooth peaks and dips, are left out.", "A reflectance is a flat surface's at normal incidence, and the colour is that of its mirror reflection in daylight. They and ε are means over polarisations. The film is free-standing and has that mean ε, and the sunlight is AM1.5G. The sphere is far smaller than the wavelength, and a value for a range is a mean over photon energy.", "The lowest plasmon is taken as the first energy at which ε₁ rises through zero with an ε₂ under 2, or under 5 if that zero is sharp. The strongest peak of energy loss can lie far higher. Over 8 eV ε₁ often grazes zero, so the plasmon can be many eV wide, and another zero could have counted. Its energy hasn't been tested against measurement."], "values": {"unscreened_plasma_energy_of_free_electrons_eV": 3.42, "least_unscreened_plasma_energy_over_polarisations_eV": 3.01, "polarisation_of_plasmon_and_onset": "along b", "lowest_plasmon_eV": 10.17, "interband_onset_eV": null, "reflectance_percent": {"450 nm": 49, "550 nm": 67, "633 nm": 72, "650 nm": 73}, "permittivity_at_633_nm": {"ε1": -11, "ε2": 8.6}, "interband_ε2": {"0.5 eV": 86, "0.75 eV": 61, "1 eV": 41, "1.25 eV": 25, "1.5 eV": 19, "2 eV": 8.1, "3 eV": 4.1, "5 eV": 4.8}, "plasmonic_quality_−ε1/ε2_at_633_nm": 1.3, "colour_CIELAB": {"L*": 85, "a*": -2, "b*": 16, "C*": 16}, "sunlight_absorbed_by_an_opaque_piece_percent": 32, "daylight_through_a_10_nm_film_percent": 47, "width_of_hyperbolic_range_eV": 0.0, "absorption_of_a_small_sphere_in_water_um2_per_um3": {"400 to 700 nm": 42, "700 to 1350 nm": 4.4}, "mean_interband_ε2_from_800_to_2500_nm": 43}, "structure": {"cell": {"a": 5.056, "b": 7.116, "c": 15.05}, "sites": [["Ca", "4g", 0, 0.2349, 0], ["Ca", "8l", 0, 0.2572, 0.3277], ["Pd", "2b", 0, 0.5, 0.5], ["Pd", "4i", 0, 0, 0.1679], ["Pd", "4j", 0.5, 0, 0.3419], ["Sn", "2c", 0.5, 0.5, 0]], "relaxed_in": "r²SCAN", "starting_structure": "a calculated one from the Alexandria database"}, "ground_state": {"method": "r²SCAN", "program": "dft", "energy_above_hull_meV_per_atom": 72, "magnetic_order": "none"}, "notes_on_the_results": {"notes": ["The free electrons' plasma energy is 3.42 eV (3.2 along a, 4.0 along b and 3.0 along c). The plasmon is given for light polarised along b, where the crystal conducts best. That polarisation's ε₁ first rises through zero at 3.84 eV, but with an ε₂ of 4.1 that is too damped to count as a plasmon. With such a loss a zero counts only if its width is under a fifth of its energy, and this one's width is more than that energy. The lowest zero that is sharp, or has little loss, is the plasmon at 10.17 eV.", "Up to 8 eV, the mean ε₂ of the transitions between bands has a local peak of 5.7 at 5.8 eV. For light polarised along b, the ε₂ of the transitions between bands is already over 1 at 0.3 eV, the lowest energy that is looked at, so no onset is given. A clear window, in which it stays under 1 just above the plasmon, is looked for only where the plasmon lies under 5 eV.", "At 633 nm, by axis, ε is −8.5 + 9.0i along a, −12 + 9.2i along b and −13 + 7.7i along c. Depending on the polarisation, it reflects 66% along a, 73% along b and 77% along c, a contrast of 11 points.", "Between 0.5 and 5 eV, a small sphere of it in water absorbs with its most prominent peak at 2.77 eV, where its cross-section for each volume is 70 μm² per μm³ and ε is −3.3 + 4.0i for the polarisation that absorbs most. The sphere's plasmon needs ε₁ near −3.5 and a small ε₂.", "From 3.39 eV to 3.84 eV, ε₁ is negative for one polarisation and positive for another, and that is the widest of several such stretches. But to count as hyperbolic it has to be larger in size than ε₂ in both, and no such range is 0.05 eV wide. Within that stretch it comes nearest at 3.60 eV, where ε is 0.19 + 4.8i along a, −0.21 + 4.3i along b and 0.24 + 4.6i along c."]}, "run_times": {"this_property": ["r²SCAN single point with independent-particle optics (12 atoms, 240 k-points, 120-point k-mesh for the optics, 215 bands, k·p interpolation between the k-points): 3.0 min on 4 vCPUs (AMD EPYC)."]}}